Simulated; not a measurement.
{"step": "RuO(cymene)* → Ru(cymene)* + O*", "abbreviations": {"cymene": "p-cymene, C10H14"}, "face": "Ru(10-15)", "about": "Part of a network of reactions for the thermal atomic layer deposition of Ru on itself. The slab was cut from the crystal at rev-vdW-DF2's lattice (a = 2.711, c = 4.276 Å), and is 7.2 Å thick, with its lowest 50% of atoms held. It has narrow (0001) terraces, between steps of both close-packed sorts. In rev-vdW-DF2's tests of this slab with Cl, CO and an adatom, a finer k-mesh than the energies' moved an energy of adsorption by up to 0.01 eV (0.6%), a wider cell (where the site was the same) by 0.01 eV (0.6%), and more held layers by 0.13 eV (7.0%), where the percentages are of those energies' mean size.", "method": "Plane-wave PAW DFT in our DFT code. rev-vdW-DF2 made the structures and vibrations, from starts that learned potentials proposed, and r²SCAN+rVV10, optB88-vdW and RPBE are single points on those structures. optB88-vdW is close kin to rev-vdW-DF2, so their agreement shows little, and RPBE has no dispersion, so it binds large fragments too weakly. A star marks what is adsorbed. Each fragment is alone in its cell on a clean face, where a film that grows is crowded and rough. Energies are electronic, with no zero-point energy unless they say so. The slab is Ru100, with its lowest 50 atoms held, in a cell of 1.69 nm² by 25 Å, with a dipole correction. Its k-mesh is 2×2 shifted for structures and 2×2 shifted for energies, which are extrapolated from a Gaussian smearing of 0.2 eV. Each energy had a search for lower electronic states. rev-vdW-DF2's also tested for a magnet, and the other methods have spin only where it found one. Wavenumbers are with the slab held still, so by the reduced mass the stretch of a bond to one of its atoms is too low, by up to about half where that atom is much the lighter. Reactants and products are each at their lowest found, and apart, from runs that aren't among those timed here. Atoms count as bonded within 1.22 times the sum of their covalent radii plus 0.1 Å, and hollows of different stacking aren't told apart.", "search": "The learned potential PET-MAD began 18 scans and 40 guesses with the bonds half made, and refined the lowest, which it also tried at 24 other places. Another learned potential climbed from 32 copies of the lowest tops. A second search began from a low pose of RuO(cymene)* that DFT had relaxed, and DFT also tried pulling that apart. DFT tried 1 of the lowest paths, and a lower one may exist. Moves between sites and conformers are taken to be faster than the step. One calculator jumped between all these structures, which is the likely cause of any warning on its trajectory's energy.", "known_errors": ["Against 15 barriers of small molecules on Ru, Rh, Ir and NiAl, derived from measurements (three are those of functionals that match molecular beams, one of them RPBE), the mean absolute error was 0.41 eV (46% of the mean size) in rev-vdW-DF2, 0.50 (55%) in r²SCAN+rVV10, 0.35 (39%) in optB88-vdW and 0.16 (18%) in RPBE. On average rev-vdW-DF2 put the 7 from the gas 0.56 eV (77%) too low, the 5 splittings on the surface 0.29 eV (31%) too low and the 3 recombinations 0.28 eV (22%) too high. In rev-vdW-DF2, 29 differences between them of over 0.2 eV (0.87 on average) were 58% off, and 86% had the right sign. So rev-vdW-DF2 missed our pass mark (0.2 eV and 25%, with differences under 50% off and 85% right in sign). RPBE met it. Trends between faces are barely tested. No measured case had a halogen, a precursor or a large ligand, or was on Mo or a silicide.", "In all 26 whole reactions that were checked against tabulated enthalpies (of metal halides, carbonyls and RuO₄), all four methods put the way from the gaseous precursor to the film too far uphill, by a mean 1.6 to 1.9 eV a molecule (47% to 57% of the mean size). Their spread doesn't show this error, and how it's shared among the steps is unknown.", "A random 162 steps were searched again on PET-MAD alone, about three times as hard and from another seed. In rev-vdW-DF2 its top was over 0.1 eV lower (about 14% of a typical barrier) in 24, and that much higher in 11. Only 10 of the lower ones were converged saddles that lead to the products, and those were at most 0.5 eV lower.", "As a test of the program alone, VASP made r²SCAN+rVV10 single points on the same structures for 1099 steps of smaller fragments without spin. Its barriers differed from our DFT code's by a mean 0.004 eV (0.6% of their mean size), and by at most 0.03."], "outcome": "The top is a saddle that was converged on DFT's forces, with a negative curvature along its mode. DFT relaxations from its two sides gave the structures before and after it. Those could stop at 0.05 eV/Å, so either may be a shelf and no true minimum.", "top_above_the_reactants_eV": {"r²SCAN+rVV10": 0.54, "optB88-vdW": 0.43, "RPBE": 0.45}, "reaction_energy_eV": {"rev-vdW-DF2": -0.61, "r²SCAN+rVV10": -0.74, "optB88-vdW": -0.64, "RPBE": -0.58, "range": "0.16 eV, 25% of their mean size (0.13 eV without RPBE)", "signs": "agree"}, "rates": {"about": "By transition-state theory, at kT/h over the highest in free energy of the top and the two sides, with no tunnelling, diffusion or count of equivalent paths. Where two fragments meet, a constant is per site, and is to be multiplied by both coverages. The adsorbate's atoms vibrate harmonically on a rigid slab, with imaginary modes and those under 50 cm⁻¹ raised to that, which understates the entropy of what is loosely bound.", "°C": [200, 300, 400], "forward": {"rev-vdW-DF2_zero_point_change_to_the_top_eV": 0.02, "rev-vdW-DF2_prefactor_over_the_top_at_300_°C_per_s": "1.3e+13", "log10_rate_constant_per_s": {"rev-vdW-DF2": [7.6, 8.6, 9.3], "r²SCAN+rVV10": [7.0, 8.1, 8.9], "optB88-vdW": [8.3, 9.1, 9.7], "RPBE": [8.0, 9.0, 9.6], "range": [1.3, 1.0, 0.8], "range_without_RPBE": [1.3, 1.0, 0.8]}}, "backward": {"rev-vdW-DF2_zero_point_change_to_the_top_eV": -0.01, "rev-vdW-DF2_prefactor_over_the_top_at_300_°C_per_s": "1.4e+13", "log10_rate_constant_per_s": {"rev-vdW-DF2": [1.5, 3.6, 5.0], "r²SCAN+rVV10": [-0.3, 2.1, 3.7], "optB88-vdW": [1.9, 3.9, 5.3], "RPBE": [2.3, 4.2, 5.6], "range": [2.6, 2.1, 1.9], "range_without_RPBE": [2.2, 1.8, 1.6]}}}, "in_rev-vdW-DF2": {"apart": {"RuO(cymene)*": "Ru to 5 Ru; C to 1 Ru (×6); O to 2 Ru", "Ru(cymene)*": "Ru to 5 Ru; C to 1 Ru (×5)", "O*": "O to 2 Ru"}, "along_the_path": {"before": {"eV_against_the_top_on_the_structures_mesh": -0.03, "parting_Ru1–O26_Å": 2.09, "bonded": "Ru to 5 Ru; C to 1 Ru (×3); O to 2 Ru"}, "top": {"eV_against_the_top_on_the_structures_mesh": 0.0, "parting_Ru1–O26_Å": 2.33, "bonded": "Ru to 5 Ru; C to 1 Ru (×3); O to 2 Ru"}, "after": {"eV_against_the_top_on_the_structures_mesh": -0.17, "parting_Ru1–O26_Å": 3.01, "bonded": "Ru to 5 Ru; C to 1 Ru (×4); O to 3 Ru"}}, "at_the_top": {"bonds_to_the_slab_Å": {"Ru1–Ru(s)": [2.51, 2.51, 2.53, 2.76, 2.78], "C6–Ru(s)": [2.15], "C7–Ru(s)": [2.42], "C22–Ru(s)": [2.17], "O26–Ru(s)": [2.02, 2.04]}, "own_bonds_Å": {"C2–C6": 1.51, "C6–C7": 1.45, "Ru1–C9": 2.11, "C7–C9": 1.45, "C9–C11": 1.45, "C11–C12": 1.52, "C12–C14": 1.54, "C12–C18": 1.53, "C11–C22": 1.44, "C6–C24": 1.45, "C22–C24": 1.44, "Ru1–O26": 2.33}, "bader_charge_e": -0.89, "bader_charges_e": {"Ru1": 0.31, "C2": 0.03, "C6": -0.08, "C7": -0.11, "C9": -0.14, "C11": -0.07, "C12": 0.08, "C14": 0.03, "C18": -0.02, "C22": -0.12, "C24": -0.11, "O26": -0.91}, "work_function_eV": {"clean": 4.87, "with_it": 4.09}, "d_band_centre_of_the_bonded_atoms_when_clean_eV": -1.46, "largest_move_of_a_slab_atom_Å": 0.13, "wavenumbers_cm-1": "127i 41 60 66 90 99 129 157 171 185 200 204 235 243 255 277 297 312 323 346 429 444 478 492 512 528 574 644 671 744 759 773 849 857 865 910 928 937 951 994 1008 1040 1074 1097 1118 1147 1174 1227 1271 1289 1301 1312 1337 1352 1358 1388 1398 1403 1413 1427 1434 1436 1444 1456 2734 2874 2884 2921 2938 2939 2964 2985 2992 3006 3014 3015 3061 3079", "structure_Å": "Ru1 0.00 0.00 0.69; C2 4.46 -0.33 2.67; H3 4.58 -0.12 3.75; H4 4.47 -1.43 2.54; H5 5.34 0.07 2.15; C6 3.19 0.27 2.15; C7 1.92 -0.39 2.37; H8 1.94 -1.43 2.67; C9 0.71 0.37 2.65; H10 -0.06 -0.08 3.28; C11 0.71 1.81 2.49; C12 -0.45 2.57 3.11; H13 -1.34 1.94 2.99; C14 -0.18 2.75 4.61; H15 -1.04 3.22 5.11; H16 0.02 1.79 5.10; H17 0.70 3.40 4.78; C18 -0.75 3.92 2.46; H19 0.13 4.60 2.46; H20 -1.55 4.46 3.01; H21 -1.15 3.76 1.43; C22 1.94 2.47 2.16; H23 2.08 3.53 2.40; C24 3.13 1.69 1.89; H25 4.08 2.23 1.84; O26 -2.31 -0.06 0.97; Ru(s) 0.77 0.44 -1.67; Ru(s) -1.87 0.62 -0.87; Ru(s) -0.49 -1.91 -0.85; Ru(s) 1.40 2.32 0.07; Ru(s) 2.69 -0.09 0.09; Ru(s) -3.01 -1.65 -0.11"}}, "notes": ["Whatever has over nine atoms other than H is in a wider cell than the rest. Each energy is taken against its own cell's clean slab."], "doubts": ["Some of these results are doubtful; see the notes after them."], "notes_on_the_results": {"doubts": ["Ru(cymene)* has a ring that lies on the slab, and holds its Ru by only one carbon, so it's well on the way to splitting."]}, "run_times": ["a search for a fragment's poses with the learned potential PET-MAD (126 atoms): 1,234 s on 16 vCPUs (AMD EPYC).", "a search for a step's saddles with the learned potential PET-MAD, 2 runs (126 atoms): 1,401 to 1,428 s each on 16 vCPUs (AMD EPYC, Intel Xeon).", "rev-vdW-DF2 search for a saddle and its ends in our DFT code, with the learned potential PET-MAD choosing the steps, 3 runs (126 atoms): 1,156 to 2,665 s each on 16 vCPUs (AMD EPYC, Intel Xeon).", "rev-vdW-DF2 relaxation of a slab in our DFT code (100 atoms): 60 s on 16 vCPUs (AMD EPYC).", "rev-vdW-DF2 single point on a slab in our DFT code, with a search for lower electronic states, 3 runs (100 to 126 atoms): 44 to 2,055 s each on 16 vCPUs (AMD EPYC, Intel Xeon).", "r²SCAN+rVV10 single point on a slab in our DFT code, with a search for lower electronic states, 2 runs (100 to 126 atoms): 226 to 452 s each on 16 vCPUs (AMD EPYC, Intel Xeon).", "optB88-vdW single point on a slab in our DFT code, with a search for lower electronic states, 2 runs (100 to 126 atoms): 54 to 237 s each on 16 vCPUs (AMD EPYC, Intel Xeon).", "RPBE single point on a slab in our DFT code, with a search for lower electronic states, 2 runs (100 to 126 atoms): 59 to 237 s each on 16 vCPUs (Intel Xeon).", "searches for saddles and their ends with a learned potential, and not DFT (126 atoms): 38 s on one shared H100.", "rev-vdW-DF2 force constants of an adsorbate by finite differences in our DFT code, 5 runs (126 atoms): 1,164 to 1,721 s each on 16 vCPUs (AMD EPYC, Intel Xeon)."]}